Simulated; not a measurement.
{"formula": "BaHgS2", "space_group": "Pmc2_1", "property": "relaxed structure and ground state", "method": {"name": "r²SCAN+D4", "program": "dft", "in_general": "The crystal is relaxed with density functional theory in a plane-wave PAW code, using r²SCAN+D4, with spin. That is r²SCAN, a meta-GGA functional, with the D4 correction for dispersion forces. DFT starts from a learned potential's guess (PET-MAD or PET-OMat) where that lies near the starting structure, and from the starting structure too where the guess goes far. A few collinear magnetic orders are tried wherever a moment survives, and the relaxation keeps the starting symmetry unless such an order lowers it. All this is at 0 K, for perfectly ordered crystals, without zero-point energy, spin–orbit coupling or a Hubbard U. D4 adds an attraction between pairs of atoms, whose strength goes by their elements, their numbers of neighbours and their estimated charges, and a term for triples. For many elements the pairs' strength can change abruptly with the number of neighbours, which put steps of up to 40 meV per atom in the energies of their measured crystals as we scaled the cells. Such steps turned up with Be, Na, Mg, K, Ca, Cr, Mn, Fe, Co, Ni, Rb, Sr, Tc, Ru, Pd, In, Sn, Cs, Ba, Eu, Re, Os, Tl and Pb, though seldom with some of them. Smaller ones, of up to about 7 meV per atom, also turned up with some of the other elements, most often Mo and W."}, "notes": ["The dispersion term of r²SCAN+D4 can change abruptly with an atom's number of neighbours. As we scaled measured crystals' cells, this put steps of up to 10 meV per atom in the energies of some with Ba. We didn't check this crystal or its elements' references for such a step. One could make its cell and energy wrong."], "structure": {"cell": {"a": 4.229, "b": 14.408, "c": 7.364}, "sites": [["Ba", "2a", 0, 0.1012, 0], ["Ba", "2a", 0, 0.3908, 0.3226], ["Hg", "2b", 0.5, 0.1421, 0.5032], ["Hg", "2b", 0.5, 0.3527, 0.8394], ["S", "2a", 0, 0.2226, 0.6141], ["S", "2b", 0.5, 0.0163, 0.2752], ["S", "2b", 0.5, 0.2625, 0.1052], ["S", "2b", 0.5, 0.4685, 0.6146]], "relaxed_in": "r²SCAN+D4", "starting_structure": "a measured one from the Crystallography Open Database", "before_relaxation": {"space_group": "Pmc2_1", "cell": {"a": 4.217, "b": 14.409, "c": 7.335}, "sites": [["Ba", "2a", 0, 0.102, 0], ["Ba", "2a", 0, 0.391, 0.3233], ["Hg", "2b", 0.5, 0.1409, 0.5019], ["Hg", "2b", 0.5, 0.351, 0.8359], ["S", "2a", 0, 0.222, 0.6129], ["S", "2b", 0.5, 0.0164, 0.2757], ["S", "2b", 0.5, 0.2628, 0.1047], ["S", "2b", 0.5, 0.4682, 0.6138]]}}, "values": {"volume_Å3_per_atom": 28.04, "density_g_per_cm3": 5.95, "formation_energy_eV_per_atom": -1.399, "band_gap_eV": 1.47, "least_direct_gap_eV": 1.52, "magnetic_order": "none"}, "measured": ["Measured at an unlisted temperature: a = 4.217 Å, b = 14.409 Å and c = 7.335 Å (Wu et al., Inorganic Chemistry, 2015; COD 4342638). The relaxed volume is 0.7% larger. In the measured cell, the relaxed fractional coordinates put every atom within 0.04 Å of its measured place."], "notes_on_the_results": {"notes": ["Relaxed BaHgS₂: space group Pmc2_1, 16 atoms in the primitive cell, 28.04 Å³ per atom, 5.95 g/cm³", "Neighbours: Ba1 has 7 S at 3.17 to 3.34 Å. Ba2 has 7 S at 3.22 to 3.31 Å. Hg1 has 4 S (1 at 2.47, 2 at 2.55 and 1 at 3.04 Å) [HgS₄, with angles of 84, 98, 112 and 124°; 1 more S at 3.41 Å]. Hg2 has 2 S at 2.35 Å (168° apart) [3 more S at 3.28 Å]. S1 has 2 Hg at 2.55 Å (112° apart) and 2 Ba at 3.24 and 3.34 Å. S2 has 2 Hg at 2.47 and 3.04 Å and 4 Ba (2 at 3.17 and 2 at 3.18 Å). S3 and S4 have 1 Hg at 2.35 Å and 4 Ba at 3.22 to 3.31 Å. The shortest Hg–Hg distance is 3.92 Å.", "Formation energy: −1.399 eV per atom, from bcc Ba (space group Im-3m), solid Hg (space group R-3m) and orthorhombic S₈ (space group Fddd).", "Magnetism: no moments survive from a start with parallel spins.", "Band gap (r²SCAN+D4): 1.47 eV, indirect, from a point near k = (0.05, 0, 0) to the zone-boundary point k = (0, 0.5, 0). At their nearest, the two edges' k-points lie 0.23 Å⁻¹ apart. The least direct gap is 1.52 eV, at the zone-boundary point k = (0, 0.5, 0). Here k is in the reciprocal axes of the conventional cell."]}, "run_times": {"this_calculation": ["r²SCAN+D4 single point, 2 runs (16 atoms): 25 s (24 k-points, spin-polarised) and 26 s (84 k-points) on 4 vCPUs (AMD EPYC).", "r²SCAN+D4 relaxation (16 atoms, 24 k-points, 5 steps): 22 s on 4 vCPUs (AMD EPYC).", "r²SCAN+D4 single point with band energies (16 atoms, 24 k-points, bands at 44 k-points): 9 s on 16 vCPUs (AMD EPYC).", "r²SCAN+D4 single point with band energies, 2 runs (16 atoms, 24 k-points): 21 s (bands at 8 k-points) and 24 s (bands at 7 k-points) on 4 vCPUs.", "Together these used 10 vCPU-minutes."]}}